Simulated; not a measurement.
{"formula": "Cu3Zn", "space_group": "I4/mmm", "property": "Bader charges", "method": {"name": "r²SCAN, with Bader's analysis of the density", "program": "our DFT code", "known_error": "In our tests on over 100 crystals, our DFT code's and VASP's mean charges of an element differed by 0.01 e in the median, and by about 0.3 e at most, in perchlorates, where our DFT code's match a calculation with all the electrons."}, "notes": ["A Bader charge is not an oxidation state: in a salt it's usually smaller, and in an alloy it also counts how the atoms share the space.", "Our own script averages the atoms' charges, and gives any maximum of the density on a bond between two like atoms of a non-metal or metalloid to those atoms.", "Electrons between the atoms, as in an electride, count as an atom's unless the density has a maximum there."], "structure": {"cell": {"a": 3.619, "c": 14.549}, "sites": [["Cu", "4c", 0, 0.5, 0], ["Cu", "4d", 0, 0.5, 0.25], ["Cu", "4e", 0, 0, 0.1233], ["Zn", "4e", 0, 0, 0.3736]], "relaxed_in": "r²SCAN", "starting_structure": "a calculated one from the Alexandria database"}, "values": {"mean_charges_e": {"Cu": -0.08, "Zn": 0.24}, "mean_basin_volumes_Å3": {"Cu": 12.0, "Zn": 11.7}}, "ground_state": {"method": "r²SCAN", "program": "our DFT code", "energy_above_hull_meV_per_atom": 0, "magnetic_order": "none"}, "run_times": {"this_property": ["Our DFT code, r²SCAN single point with Bader charges (8 atoms, 1,125 k-points): 21 s on 4 vCPUs (AMD EPYC)."]}}